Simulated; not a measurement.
{"formula": "NbV2Mo", "space_group": "P4/mmm", "property": "relaxed structure and formation energy", "method": {"name": "r²SCAN", "program": "dft", "known_error": "On magnetic metals in our tests, it missed measured formation enthalpies by 0.08 eV per atom and volumes by 2% on average. Its competing phases and elements may have used any of our builds. Put on one zero, their energies agreed within 0.13 meV per atom in nine of ten, but about one magnetic run in fifty ended in another state."}, "notes": ["A learned potential took the relaxation's first steps, and DFT finished it. No distortion of lower symmetry was looked for, except any that an order of spins or orbitals brings, so the crystal may be unstable against one.", "The hull is built from a list of measured and predicted phases of these elements, in the same method. Most of those were relaxed by a learned potential and then loosely by DFT, which in a few left the potential's cell as it was.", "In our tests the cohesive energies of 22 transition metals missed by 0.4 eV per atom on average, and a compound carries its elements' errors in proportion.", "The states at the Fermi level are averaged over about 0.1 eV.", "The formation energy is relative to bcc Nb, bcc V and bcc Mo.", "Our list of phases has no other structure of this formula, so none was compared."], "caution": "Some of these results are doubtful; see the notes after them.", "values": {"formation_energy_eV_per_atom": -0.036, "energy_above_hull_meV_per_atom": 72, "cohesive_energy_eV_per_atom": 5.39, "band_gap_eV": 0.0, "states_at_fermi_level_per_eV_per_atom": 1.1, "unenhanced_sommerfeld_coefficient_mJ_per_K2_per_mol_of_atoms": 2.6, "density_g_per_cm3": 8.03, "volume_Å3_per_atom": 15.03, "magnetic_order": "antiferromagnetic", "kind_of_order_is_decided_in_this_method": true, "net_moment_μB_per_formula_unit": 0.0, "dimensions_of_bonding": 3, "is_polar": false, "nearest_neighbours_Å": {"V–Mo": 2.65, "Nb–V": 2.74}, "neighbours": {"Nb": "8 V at 2.74 Å, 4 Nb at 3.10 Å and 2 Mo at 3.13 Å", "V": "4 Mo at 2.65 Å, 4 Nb at 2.74 Å and 6 V (1 at 2.98, 4 at 3.10 and 1 at 3.28 Å)", "Mo": "8 V at 2.65 Å, 4 Mo at 3.10 Å and 2 Nb at 3.13 Å"}, "lowest_mixture_of_other_formulas": [{"formula": "Nb2V3Mo", "space_group": "R-3m", "share_of_atoms": 0.75, "formation_energy_eV_per_atom": -0.1, "structure_is_from": "Alexandria"}, {"formula": "VMo", "space_group": "Pm-3m", "share_of_atoms": 0.25, "formation_energy_eV_per_atom": -0.13, "structure_is_from": "OQMD"}], "energy_above_that_mixture_meV_per_atom": 72}, "structure": {"cell": {"a": 3.098, "c": 6.263}, "sites": [["Nb", "1a", 0, 0, 0], ["V", "2h", 0.5, 0.5, 0.2622], ["Mo", "1b", 0, 0, 0.5]], "relaxed_in": "r²SCAN", "before_relaxation": {"source": "a calculated one from the Alexandria database", "space_group": "P4/mmm", "cell": {"a": 3.11, "c": 6.292}, "sites": [["Nb", "1a", 0, 0, 0], ["V", "2h", 0.5, 0.5, 0.261], ["Mo", "1b", 0, 0, 0.5]]}}, "notes_on_the_results": {"notes": ["DFT often gives a metal weak moments that the real one lacks, so this one's may not be real."]}, "run_times": {"relaxation_and_ground_state": ["The learned potential PET-OMat, first guess at the structure, which DFT may not use (4 atoms): 11 s on 4 vCPUs (AMD EPYC).", "r²SCAN single point, 15 runs: from 6 s (4 atoms, 512 k-points, light settings) to 25 s (8 atoms, 256 k-points, spin-polarised, light settings) on 4 vCPUs (AMD EPYC), summing to 3.5 min.", "r²SCAN single point (8 atoms, 1,944 k-points, spin-polarised): 21 s on 16 vCPUs (AMD EPYC).", "r²SCAN relaxation, 2 runs (4 atoms, 576 k-points): 10 s (4 steps) and 12 s (5 steps) on 4 vCPUs (AMD EPYC).", "r²SCAN relaxation, 3 runs (5 steps): from 11 s (4 atoms, 3,388 k-points) to 31 s (8 atoms, 1,944 k-points, spin-polarised) on 16 vCPUs (AMD EPYC), summing to 53 s.", "r²SCAN single point with band energies (8 atoms, 1,944 k-points, bands at 172 k-points, spin-polarised): 28 s on 16 vCPUs (AMD EPYC).", "Together these used 44 vCPU-minutes."]}}